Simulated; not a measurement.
{"formula": "La(CN2)F", "space_group": "Cmcm", "property": "lattice thermal conductivity", "of": {"temperature_K": 300}, "method": {"name": "the phonons' Boltzmann equation with three-phonon, four-phonon and isotope scattering, and wave-like tunnelling between branches, on forces from r²SCAN", "program": "The DFT code, phono3py 4.13 and FourPhonon 1.3, with our own scripts for the force constants", "known_error": "In our test of r²SCAN near 300 K on 44 crystals that are bonded in three dimensions, it lay typically 13% above single crystals' measured values and 50% above polycrystals', and one in ten was off by a factor of 2."}, "notes": ["The crystal is taken as perfectly ordered, and any mixing of its elements on one kind of site, as in a solid solution, would usually lower the conductivity, and greatly if their masses differ widely.", "The conductivity is a mean over directions, for the perfect lattice as it is at 0 K, whether or not that survives to this temperature.", "The force constants were fitted to the forces in 128 randomly displaced supercells, with Born charges found by perturbation theory with r²SCAN.", "The strongest bonds set the cubic forces' share, which says little of a loosely held atom.", "The carriers' medians are weighted by the heat that each mode carries, and that of the free path needn't be the product of the other two. These medians follow whichever modes still carry the heat, so more scattering can raise them.", "Branches are counted from the lowest at each wavevector.", "The phonons' mesh has 910 wavevectors, and a listed mode's share of the heat is that of all its equivalent wavevectors together. The modes nearest Γ also stand for the longer waves that the mesh misses, so their shares, and those of the lowest frequencies, depend on the mesh.", "Tunnelling between branches is in the conductivity, and is left out of the shares of the heat and of the medians.", "The grains' walls are taken to scatter every phonon. The values by axis within one grain have the bulk crystal's tunnelling.", "Wavevectors q are in the reciprocal axes of the conventional cell.", "The remaining notes are on the crystal's structure and ground state.", "The gap in r²SCAN is typically 20 to 30% too narrow, by our tests."], "values": {"conductivity_W_per_m_K": 3.0, "conductivity_by_axis_W_per_m_K": {"a": 3.0, "b": 2.7, "c": 3.2}, "isotopically_pure_conductivity_W_per_m_K": 3.0, "conductivity_in_100_nm_grains_W_per_m_K": 2.4, "conductivity_by_axis_within_one_100_nm_grain_W_per_m_K": {"a": 2.4, "b": 2.3, "c": 2.5}, "frequency_below_which_heat_is_carried_in_100_nm_grains_cm-1": {"50%": 78, "90%": 247}, "percent_of_heat_by_the_lowest_three_branches_in_100_nm_grains": 60, "lattice_thermal_diffusivity_mm2_per_s": 1.3, "isochoric_heat_capacity_MJ_per_m3_K": 2.28, "heat_carriers": {"median_free_path_nm": 13, "median_speed_km_per_s": 2.8, "median_lifetime_ps": 4.4, "percent_of_heat_capacity_that_carries_half_the_heat": 1.3}, "frequency_below_which_heat_is_carried_cm-1": {"50%": 66, "90%": 224}, "percent_of_heat_by_frequency_cm-1": {"0 to 50": 36, "50 to 100": 35, "100 to 150": 13, "150 to 200": 4, "200 to 250": 5, "250 to 300": 4, "over 300": 4}, "percent_of_heat_by_branch": {"1": 19, "2": 26, "3": 22, "4": 6, "5": 8, "6": 4, "7 to 30": 14}, "modes_that_carry_the_most_heat": [{"branch": 3, "at": "q = (1/13, 0, 0)", "equivalent_wavevectors": 2, "frequency_cm-1": 38, "speed_km_per_s": 5.6, "lifetime_ps": 23, "percent_of_heat": 3.3}, {"branch": 3, "at": "q = (1/13, 0, 1/7)", "equivalent_wavevectors": 4, "frequency_cm-1": 53, "speed_km_per_s": 5.7, "lifetime_ps": 12, "percent_of_heat": 3.0}, {"branch": 3, "at": "q = (0, 0, 1/7)", "equivalent_wavevectors": 2, "frequency_cm-1": 31, "speed_km_per_s": 5.1, "lifetime_ps": 26, "percent_of_heat": 2.8}, {"branch": 1, "at": "q = (0, 0, 1/7)", "equivalent_wavevectors": 2, "frequency_cm-1": 20, "speed_km_per_s": 3.3, "lifetime_ps": 61, "percent_of_heat": 2.8}, {"branch": 2, "at": "q = (0, 1/5, 0)", "equivalent_wavevectors": 2, "frequency_cm-1": 25, "speed_km_per_s": 3.2, "lifetime_ps": 43, "percent_of_heat": 2.4}, {"branch": 3, "at": "q = (1/13, 1/5, 1/7)", "equivalent_wavevectors": 8, "frequency_cm-1": 67, "speed_km_per_s": 5.3, "lifetime_ps": 4.7, "percent_of_heat": 1.9}, {"branch": 2, "at": "q = (1/13, 1/5, 0)", "equivalent_wavevectors": 4, "frequency_cm-1": 33, "speed_km_per_s": 3.1, "lifetime_ps": 22, "percent_of_heat": 1.9}, {"branch": 2, "at": "q = (0, 0, 1/7)", "equivalent_wavevectors": 2, "frequency_cm-1": 20, "speed_km_per_s": 3.3, "lifetime_ps": 38, "percent_of_heat": 1.7}], "heat_capacity_weighted_anharmonic_linewidth_percent_of_frequency": 3.3, "cubic_forces_at_classical_thermal_displacements_percent_of_harmonic": 16, "four_phonon_percent_of_heat_carrying_phonons_scattering": 12, "tunnelling_percent_of_conductivity": 11}, "structure": {"cell": {"a": 3.877, "b": 8.736, "c": 7.84}, "sites": [["La", "4c", 0, 0.2774, 0.25], ["C", "4a", 0, 0, 0], ["N", "8f", 0, 0.1316, 0.5525], ["F", "4c", 0, 0.5822, 0.25]], "relaxed_in": "r²SCAN", "starting_structure": "a calculated one from the Materials Project"}, "ground_state": {"method": "r²SCAN", "program": "dft", "energy_above_hull_meV_per_atom": 0, "magnetic_order": "none"}, "notes_on_the_results": {"notes": ["The conductivity would be 13% higher without four-phonon scattering, and 1% lower in the relaxation-time approximation.", "Our own correction for the longest sound waves, which phono3py's mesh samples poorly, gives 11% of the conductivity.", "Tunnelling isn't calculated again for the mean values without four-phonon scattering, with one isotope of each element and in grains, but is held at 0.32 W/(m K).", "By the fitted force constants, the lowest optical mode at Γ is 94 cm⁻¹, moving the atoms mostly along b, with 99% of its kinetic energy on La; and the lowest mode of the waves that double the cell, at q = (0, 0, 1/2), is 66 cm⁻¹, moving the atoms mostly along b, with 84% of its kinetic energy on La.", "A separate calculation of its harmonic spectrum, by frozen waves, found no imaginary mode at its own wavevectors."]}, "run_times": {"this_property": ["Drawing of randomly displaced supercells: 2 s on 4 vCPUs (AMD EPYC).", "r²SCAN single point, 130 runs: from 10 s (30 atoms, 2×2×2 k-mesh) to 37 s (50 atoms, 8 k-points) on 4 vCPUs (AMD EPYC), summing to 48 min.", "r²SCAN single point, 2 runs (50 atoms, 12 k-points): 12 to 13 s each on 16 vCPUs (AMD EPYC).", "r²SCAN DFPT permittivity and Born charges with their ground state (10 atoms, 80 k-points, further k-points of its own for the field's response): 9 s on 16 vCPUs (AMD EPYC).", "phono3py and FourPhonon, phonon Boltzmann transport with three-phonon scattering and randomly sampled four-phonon processes, after a fit of force constants to given forces (10 atoms, 910 three-phonon q-points): 3.2 min on 16 vCPUs (AMD EPYC).", "Together these used 4.2 vCPU-hours."]}}